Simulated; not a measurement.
{"material": "ZrZn on 4H-SiC(000-1)", "family": "contacts to silicon carbide", "design": {"semiconductor": "4H-SiC", "face": "(000-1)", "contact": "ZrZn"}, "name": "ZrZn on 4H-SiC(000-1)", "semiconductor": "4H-SiC", "semiconductor_face": "(000-1)", "contact": "ZrZn", "contact_structure": "relaxed from COD 1540230", "contact_space_group": "Pm-3m", "spin": "none, so any magnetic order is left out", "terminating_element": null, "segregated_element": null, "method": "Periodic cells of alternating semiconductor and contact, each with two interfaces and its own orientation of the contact, which takes the strain. The learned potential PET-MAD chose each cell's endings and arrangement. Our DFT code then relaxed all but the semiconductor's middle in r²SCAN (PAW, 480 eV). A barrier joins r²SCAN's Fermi level to the bulk's HSE06 band edges through the electrostatic potential in that middle, with spin–orbit coupling in the valence edge. It is the named face's, and the interface energy is the mean of that face's and the opposite one's. The interface energy is against the bulk semiconductor and the strained contact, whose strain energy is the learned potential's, at the chemical potentials given, which are in the middle of any range that is left free, and against the pure element for any added atoms. That with no reservoir has each cell at the potentials that favour it least, of those that the two crystals allow. A relaxation has settled once its forces are under 0.12 eV/Å and the next step promises under 0.03 eV, or once they are under 0.35 eV/Å and two steps have gained under 0.03 eV.", "check_against_measurements": {"summary": "This method failed its comparison with measurements on such contacts. Against 8 published barriers of cleanly laid or reacted contacts on bare 6H-SiC, it was 0.39 eV off (root mean square), and 0.18 eV too high on average. Seven more, on oxygen-covered 3C-SiC, were 0.71 eV too low. Over all 15, the difference between two contacts was 0.51 eV off, which is worse than the 0.41 eV of predicting none, and had the right sign in only 12 of 23 pairs that differ by 0.2 eV or more. Most compounds, and interface energies, are unchecked. The calculated gaps are 0.11 to 0.14 eV under the measured ones in Hara's thesis (Kyoto University). So these values are this method's, and aren't known to be a real contact's.", "properties": {}}, "notes": ["on this polar face the barrier is rough, as the potential's slope in the semiconductor's middle is followed in a straight line to the face", "every interface is clean and at 0 K; the search lets the outer 3 to 4 Å of each crystal mix, which for a reactive metal can take up most or all of the contact, as that may be only 11 Å thick", "the search is short and can miss the lowest arrangement, and the barriers have no image lowering or band bending", "the k-mesh is shifted to leave out the zone's centre, so states at a band's very edge aren't sampled; a negative barrier means that the Fermi level lies in the band, and its size is rough", "VASP supplied the band edges' small steps from the k-mesh to the true extrema, and the spin–orbit shift", "the search could add or remove outer atoms, so the element that meets the contact needn't be the one that usually ends this face"], "caution": "Some of these results are doubtful; see the notes after them.", "electron_barrier_eV": 1.64, "hole_barrier_eV": 1.5, "hse06_band_gap_eV": 3.14, "interface_energy_J_per_m2": 1.69, "interface_energy_with_no_reservoir_J_per_m2": 1.88, "values_are": "means over the cells", "cells_without_a_result": 0, "barrier_standard_error_eV": 0.19, "barrier_standard_error_is": "from the 0.27 eV by which such a contact's cells usually scatter", "chemical_potentials_against_the_elements_eV": {"Si": -0.36, "C": -0.36, "Zr": -0.33, "Zn": -0.33}, "cells": [{"contact_face": "(111)", "contact_strains_percent": [-1.8, -1.8], "area_angstrom2": 73.7, "formula": "C72Si77Zn28Zr29", "electron_barrier_eV": 1.81, "hole_barrier_eV": 1.33, "interface_energy_J_per_m2": 1.56, "rough_electron_barrier_at_the_opposite_face_eV": 0.99, "k_mesh": [4, 4, 1], "largest_force_eV_per_angstrom": 0.082, "relaxation_settled": true, "thickest_mixed_layer_angstrom": 2.0, "contact_atoms": 57, "contact_atoms_over_3.6_angstrom_from_the_semiconductors": 33, "structure_from_the_learned_potential": {"lattice_angstrom": [[9.227, 0.0, 0.0], [4.614, 7.991, 0.0], [-2.729, -0.174, 35.509]], "species": ["Zr", "Zr", "Zr", "Zr", "Zn", "Zn", "Zn", "Zn", "Zr", "Zr", "Zr", "Zn", "Zn", "Zn", "Zr", "Zr", "Zn", "Si", "Si", "Si", "Si", "Si", "Si", "Si", "Si", "Si", "C", "C", "C", "C", "C", "C", "C", "C", "C", "Si", "Si", "Si", "Si", "Si", "Si", "Si", "Si", "Si", "C", "C", "C", "C", "C", "C", "C", "C", "C", "Si", "Si", "Si", "Si", "Si", "Si", "Si", "Si", "Si", "C", "C", "C", "C", "C", "C", "C", "C", "C", "Si", "Si", "Si", "Si", "Si", "Si", "Si", "Si", "Si", "C", "C", "C", "C", "C", "C", "C", "C", "C", "Si", "Si", "Si", "Si", "Si", "Si", "Si", "Si", "Si", "C", "C", "C", "C", "C", "C", "C", "C", "C", "Si", "Si", "Si", "Si", "Si", "Si", "Si", "Si", "Si", "C", "C", "C", "C", "C", "C", "C", "C", "C", "Si", "Si", "Si", "Si", "Si", "Si", "Si", "Si", "Si", "C", "C", "C", "C", "C", "C", "C", "C", "C", "Si", "Si", "Si", "Si", "Si", "Si", "Si", "Si", "Si", "C", "C", "C", "C", "C", "C", "C", "C", "C", "Si", "Si", "Si", "Si", "Zr", "Zr", "Zr", "Zn", "Zr", "Zn", "Zn", "Si", "Zr", "Zn", "Zr", "Zr", "Zr", "Zn", "Zn", "Zn", "Zn", "Zr", "Zr", "Zr", "Zr", "Zn", "Zn", "Zn", "Zn", "Zr", "Zr", "Zr", "Zr", "Zn", "Zn", "Zn", "Zn", "Zr", "Zr", "Zr", "Zr", "Zn", "Zn", "Zn", "Zn"], "cartesian_positions_angstrom": [[10.764, 2.944, -15.555], [8.388, 6.808, -15.102], [13.192, 6.792, -15.093], [6.16, 2.643, -15.12], [8.728, 1.565, -14.676], [3.571, 1.592, -14.64], [10.786, 5.441, -14.598], [6.182, 5.264, -14.233], [9.099, 3.742, -12.703], [1.543, 0.791, -12.682], [3.212, 3.744, -12.693], [6.157, 3.364, -12.454], [7.67, 6.26, -12.401], [4.676, 6.25, -12.396], [4.671, 0.795, -12.43], [7.652, 0.791, -12.434], [10.776, 6.23, -12.355], [10.767, 2.684, -10.508], [4.638, 2.682, -10.406], [7.67, 2.682, -10.406], [7.672, 7.954, -10.37], [4.635, 7.955, -10.368], [9.216, 5.363, -10.375], [3.089, 5.365, -10.373], [6.152, 5.327, -10.343], [10.768, 7.932, -10.316], [1.54, 0.906, -9.831], [9.23, 3.562, -9.841], [3.076, 3.562, -9.841], [4.606, 0.883, -9.809], [7.7, 0.884, -9.808], [6.154, 3.557, -9.72], [7.681, 6.21, -9.693], [4.623, 6.211, -9.692], [10.765, 6.188, -9.678], [1.539, 0.897, -7.9], [9.227, 3.56, -7.903], [3.076, 3.562, -7.904], [4.612, 0.887, -7.889], [7.692, 0.888, -7.889], [6.153, 3.557, -7.843], [7.685, 6.216, -7.824], [4.618, 6.215, -7.823], [10.766, 6.208, -7.818], [9.228, 1.782, -7.289], [3.076, 1.784, -7.289], [6.151, 1.769, -7.271], [10.764, 4.424, -7.258], [6.151, 7.122, -7.244], [7.697, 4.435, -7.246], [4.607, 4.434, -7.246], [12.304, 7.113, -7.244], [9.227, 7.112, -7.244], [6.152, 1.773, -5.356], [7.694, 4.437, -5.345], [9.227, 7.11, -5.344], [9.228, 1.78, -5.364], [10.765, 4.432, -5.351], [12.304, 7.11, -5.344], [3.076, 1.78, -5.364], [4.61, 4.437, -5.345], [6.152, 7.113, -5.344], [7.692, 0.893, -4.727], [9.229, 3.549, -4.724], [10.766, 6.214, -4.727], [1.538, 0.896, -4.73], [3.074, 3.55, -4.724], [4.614, 6.217, -4.724], [4.612, 0.893, -4.727], [6.152, 3.55, -4.728], [7.69, 6.217, -4.724], [7.69, 0.888, -2.832], [9.227, 3.552, -2.832], [10.765, 6.215, -2.832], [1.538, 0.888, -2.832], [3.076, 3.552, -2.832], [4.614, 6.215, -2.832], [4.614, 0.888, -2.832], [6.152, 3.552, -2.832], [7.69, 6.215, -2.832], [0.0, 0.0, -2.209], [1.538, 2.664, -2.209], [3.076, 5.327, -2.209], [3.076, 0.0, -2.209], [4.614, 2.664, -2.209], [6.152, 5.327, -2.209], [6.152, 0.0, -2.209], [7.69, 2.664, -2.209], [9.227, 5.327, -2.209], [0.0, 0.0, -0.315], [1.538, 2.664, -0.315], [3.076, 5.327, -0.315], [3.076, 0.0, -0.315], [4.614, 2.664, -0.315], [6.152, 5.327, -0.315], [6.152, 0.0, -0.315], [7.69, 2.664, -0.315], [9.227, 5.327, -0.315], [7.69, 0.888, 0.315], [9.227, 3.552, 0.315], [10.765, 6.215, 0.315], [1.538, 0.888, 0.315], [3.076, 3.552, 0.315], [4.614, 6.215, 0.315], [4.614, 0.888, 0.315], [6.152, 3.552, 0.315], [7.69, 6.215, 0.315], [7.69, 0.888, 2.203], [9.227, 3.552, 2.203], [10.765, 6.215, 2.203], [1.538, 0.888, 2.203], [3.076, 3.552, 2.203], [4.614, 6.215, 2.203], [4.614, 0.888, 2.203], [6.152, 3.552, 2.203], [7.69, 6.215, 2.203], [6.152, 1.776, 2.826], [7.69, 4.44, 2.826], [9.227, 7.103, 2.826], [9.227, 1.776, 2.826], [10.765, 4.44, 2.826], [12.303, 7.103, 2.826], [3.076, 1.776, 2.826], [4.614, 4.44, 2.826], [6.152, 7.103, 2.826], [6.147, 1.769, 4.718], [7.687, 4.452, 4.715], [9.22, 7.099, 4.722], [9.243, 1.772, 4.722], [10.775, 4.433, 4.717], [12.306, 7.108, 4.715], [3.067, 1.767, 4.735], [4.607, 4.442, 4.726], [6.151, 7.105, 4.738], [7.703, 0.898, 5.34], [9.223, 3.554, 5.33], [10.777, 6.207, 5.329], [1.534, 0.877, 5.395], [3.081, 3.548, 5.373], [4.6, 6.219, 5.368], [4.604, 0.884, 5.345], [6.153, 3.548, 5.331], [7.686, 6.217, 5.368], [6.163, 3.572, 7.201], [9.236, 3.569, 7.204], [10.778, 6.225, 7.204], [7.71, 0.907, 7.224], [4.612, 6.242, 7.27], [4.6, 0.834, 7.243], [3.055, 3.519, 7.277], [7.661, 6.235, 7.291], [1.546, 0.874, 7.342], [6.172, 0.004, 7.754], [9.236, 5.347, 7.807], [6.131, 5.322, 7.835], [10.748, 2.668, 7.843], [4.635, 2.648, 7.846], [7.694, 2.688, 7.875], [7.7, 7.984, 7.953], [3.088, 5.301, 7.926], [9.195, 0.002, 7.952], [9.44, 5.575, 9.694], [4.898, 2.133, 9.671], [7.212, 2.883, 9.779], [11.781, 5.115, 9.838], [5.322, 4.857, 9.861], [11.416, 7.866, 9.832], [10.093, 2.909, 9.943], [5.012, 8.021, 10.087], [7.961, 7.881, 10.282], [3.259, 2.904, 11.415], [8.174, 1.698, 11.59], [6.068, 6.553, 11.812], [7.992, 4.647, 11.836], [10.099, 6.64, 11.952], [3.546, 5.582, 12.408], [5.527, 1.516, 12.324], [1.314, 1.176, 12.597], [10.441, 4.052, 13.219], [8.126, 7.61, 13.335], [5.753, 4.064, 13.492], [7.846, 0.086, 13.527], [8.085, 2.664, 14.332], [10.389, 6.544, 14.594], [3.448, 2.661, 14.408], [5.681, 6.678, 14.55], [1.101, 1.351, 15.413], [3.45, 5.264, 15.446], [5.782, 1.295, 15.227], [8.004, 5.287, 15.1], [5.76, 3.946, 16.37], [8.042, 7.955, 16.298], [10.345, 3.948, 16.357], [12.651, 7.987, 16.422], [8.063, 2.624, 17.2], [10.383, 6.597, 17.461], [3.429, 2.688, 17.372], [5.701, 6.607, 17.441], [3.434, 5.313, 18.376], [1.219, 1.252, 18.227], [8.044, 5.357, 18.129], [5.662, 1.261, 18.158], [5.657, 3.965, 19.434], [8.075, 7.816, 19.566], [10.424, 3.965, 19.426], [12.66, 8.032, 19.431]]}, "structure_relaxed_in_r2scan": {"lattice_angstrom": [[9.227, 0.0, 0.0], [4.614, 7.991, 0.0], [-2.705, -0.134, 35.596]], "species": ["Zr", "Zr", "Zr", "Zr", "Zn", "Zn", "Zn", "Zn", "Zr", "Zr", "Zr", "Zn", "Zn", "Zn", "Zr", "Zr", "Zn", "Si", "Si", "Si", "Si", "Si", "Si", "Si", "Si", "Si", "C", "C", "C", "C", "C", "C", "C", "C", "C", "Si", "Si", "Si", "Si", "Si", "Si", "Si", "Si", "Si", "C", "C", "C", "C", "C", "C", "C", "C", "C", "Si", "Si", "Si", "Si", "Si", "Si", "Si", "Si", "Si", "C", "C", "C", "C", "C", "C", "C", "C", "C", "Si", "Si", "Si", "Si", "Si", "Si", "Si", "Si", "Si", "C", "C", "C", "C", "C", "C", "C", "C", "C", "Si", "Si", "Si", "Si", "Si", "Si", "Si", "Si", "Si", "C", "C", "C", "C", "C", "C", "C", "C", "C", "Si", "Si", "Si", "Si", "Si", "Si", "Si", "Si", "Si", "C", "C", "C", "C", "C", "C", "C", "C", "C", "Si", "Si", "Si", "Si", "Si", "Si", "Si", "Si", "Si", "C", "C", "C", "C", "C", "C", "C", "C", "C", "Si", "Si", "Si", "Si", "Si", "Si", "Si", "Si", "Si", "C", "C", "C", "C", "C", "C", "C", "C", "C", "Si", "Si", "Si", "Si", "Zr", "Zr", "Zr", "Zn", "Zr", "Zn", "Zn", "Si", "Zr", "Zn", "Zr", "Zr", "Zr", "Zn", "Zn", "Zn", "Zn", "Zr", "Zr", "Zr", "Zr", "Zn", "Zn", "Zn", "Zn", "Zr", "Zr", "Zr", "Zr", "Zn", "Zn", "Zn", "Zn", "Zr", "Zr", "Zr", "Zr", "Zn", "Zn", "Zn", "Zn"], "cartesian_positions_angstrom": [[10.766, 2.856, -15.629], [8.398, 6.81, -15.184], [13.154, 6.773, -15.14], [6.137, 2.706, -15.26], [8.636, 1.552, -14.753], [3.651, 1.574, -14.712], [10.757, 5.356, -14.714], [6.19, 5.315, -14.364], [9.136, 3.687, -12.735], [1.534, 0.713, -12.838], [3.163, 3.68, -12.706], [6.143, 3.403, -12.578], [7.675, 6.18, -12.485], [4.702, 6.138, -12.474], [4.669, 0.809, -12.408], [7.655, 0.819, -12.408], [10.801, 6.216, -12.492], [10.763, 2.659, -10.528], [4.64, 2.693, -10.424], [7.669, 2.698, -10.425], [7.647, 7.963, -10.389], [4.665, 7.962, -10.388], [9.22, 5.363, -10.4], [3.082, 5.363, -10.395], [6.148, 5.343, -10.369], [10.77, 7.935, -10.334], [1.542, 0.908, -9.778], [9.234, 3.56, -9.824], [3.071, 3.558, -9.83], [4.604, 0.88, -9.818], [7.708, 0.883, -9.821], [6.153, 3.565, -9.723], [7.687, 6.222, -9.694], [4.614, 6.223, -9.69], [10.765, 6.198, -9.682], [1.54, 0.895, -7.878], [9.231, 3.56, -7.901], [3.075, 3.56, -7.903], [4.614, 0.886, -7.895], [7.694, 0.887, -7.895], [6.153, 3.562, -7.853], [7.69, 6.222, -7.833], [4.614, 6.222, -7.831], [10.765, 6.211, -7.827], [9.225, 1.784, -7.277], [3.082, 1.784, -7.278], [6.154, 1.773, -7.271], [10.767, 4.428, -7.252], [6.153, 7.117, -7.232], [7.699, 4.439, -7.243], [4.607, 4.438, -7.244], [12.302, 7.116, -7.236], [9.229, 7.115, -7.236], [6.153, 1.774, -5.36], [7.694, 4.439, -5.348], [9.228, 7.11, -5.344], [9.227, 1.78, -5.362], [10.766, 4.433, -5.352], [12.304, 7.111, -5.344], [3.079, 1.78, -5.363], [4.61, 4.438, -5.349], [6.152, 7.11, -5.343], [7.691, 0.894, -4.726], [9.228, 3.55, -4.724], [10.766, 6.214, -4.726], [1.539, 0.895, -4.73], [3.076, 3.55, -4.724], [4.614, 6.216, -4.722], [4.614, 0.893, -4.727], [6.152, 3.551, -4.728], [7.69, 6.216, -4.722], [7.69, 0.888, -2.832], [9.227, 3.552, -2.832], [10.765, 6.215, -2.832], [1.538, 0.888, -2.832], [3.076, 3.552, -2.832], [4.614, 6.215, -2.832], [4.614, 0.888, -2.832], [6.152, 3.552, -2.832], [7.69, 6.215, -2.832], [0.0, 0.0, -2.209], [1.538, 2.664, -2.209], [3.076, 5.327, -2.209], [3.076, 0.0, -2.209], [4.614, 2.664, -2.209], [6.152, 5.327, -2.209], [6.152, 0.0, -2.209], [7.69, 2.664, -2.209], [9.227, 5.327, -2.209], [0.0, 0.0, -0.315], [1.538, 2.664, -0.315], [3.076, 5.327, -0.315], [3.076, 0.0, -0.315], [4.614, 2.664, -0.315], [6.152, 5.327, -0.315], [6.152, 0.0, -0.315], [7.69, 2.664, -0.315], [9.227, 5.327, -0.315], [7.69, 0.888, 0.315], [9.227, 3.552, 0.315], [10.765, 6.215, 0.315], [1.538, 0.888, 0.315], [3.076, 3.552, 0.315], [4.614, 6.215, 0.315], [4.614, 0.888, 0.315], [6.152, 3.552, 0.315], [7.69, 6.215, 0.315], [7.69, 0.888, 2.203], [9.227, 3.552, 2.203], [10.765, 6.215, 2.203], [1.538, 0.888, 2.203], [3.076, 3.552, 2.203], [4.614, 6.215, 2.203], [4.614, 0.888, 2.203], [6.152, 3.552, 2.203], [7.69, 6.215, 2.203], [6.152, 1.776, 2.826], [7.69, 4.44, 2.826], [9.227, 7.103, 2.826], [9.227, 1.776, 2.826], [10.765, 4.44, 2.826], [12.303, 7.103, 2.826], [3.076, 1.776, 2.826], [4.614, 4.44, 2.826], [6.152, 7.103, 2.826], [6.142, 1.766, 4.719], [7.681, 4.447, 4.718], [9.216, 7.093, 4.723], [9.238, 1.767, 4.723], [10.77, 4.429, 4.719], [12.304, 7.101, 4.719], [3.064, 1.762, 4.734], [4.604, 4.438, 4.728], [6.147, 7.101, 4.739], [7.698, 0.893, 5.342], [9.214, 3.55, 5.335], [10.771, 6.201, 5.332], [1.528, 0.873, 5.388], [3.076, 3.543, 5.367], [4.597, 6.214, 5.37], [4.603, 0.875, 5.336], [6.148, 3.543, 5.332], [7.682, 6.211, 5.37], [6.143, 3.57, 7.208], [9.223, 3.561, 7.208], [10.77, 6.219, 7.211], [7.704, 0.894, 7.227], [4.608, 6.226, 7.28], [4.587, 0.833, 7.23], [3.045, 3.518, 7.274], [7.653, 6.234, 7.298], [1.539, 0.868, 7.336], [6.153, -0.003, 7.771], [9.227, 5.339, 7.82], [6.128, 5.315, 7.853], [10.736, 2.661, 7.838], [4.616, 2.628, 7.818], [7.676, 2.674, 7.888], [7.691, 7.985, 7.946], [3.074, 5.298, 7.921], [9.191, -0.011, 7.957], [9.456, 5.555, 9.704], [4.87, 2.25, 9.666], [7.226, 2.949, 9.795], [11.812, 5.121, 9.832], [5.368, 4.918, 9.936], [11.474, 7.916, 9.831], [10.076, 2.926, 9.928], [5.058, 8.041, 10.065], [8.005, 7.944, 10.282], [3.269, 3.048, 11.374], [8.166, 1.726, 11.584], [6.126, 6.638, 11.825], [8.0, 4.695, 11.843], [10.1, 6.671, 11.889], [3.584, 5.755, 12.361], [5.527, 1.516, 12.287], [1.337, 1.232, 12.545], [10.488, 4.094, 13.138], [8.142, 7.603, 13.29], [5.744, 4.083, 13.457], [7.827, 0.183, 13.529], [8.15, 2.719, 14.308], [10.403, 6.556, 14.54], [3.447, 2.666, 14.362], [5.721, 6.72, 14.53], [1.118, 1.374, 15.402], [3.494, 5.253, 15.383], [5.827, 1.333, 15.182], [8.012, 5.318, 15.07], [5.801, 3.948, 16.344], [8.106, 7.981, 16.252], [10.346, 4.005, 16.324], [12.655, 7.98, 16.374], [8.095, 2.614, 17.191], [10.397, 6.619, 17.475], [3.431, 2.712, 17.284], [5.724, 6.636, 17.397], [3.468, 5.313, 18.324], [1.234, 1.27, 18.195], [8.046, 5.374, 18.108], [5.684, 1.302, 18.139], [5.714, 3.998, 19.388], [8.104, 7.876, 19.366], [10.398, 4.012, 19.319], [12.652, 8.015, 19.35]]}}, {"contact_face": "(111)", "contact_strains_percent": [-0.0, -0.0], "area_angstrom2": 57.4, "formula": "C59Si57Zn20Zr19", "electron_barrier_eV": 1.46, "hole_barrier_eV": 1.67, "interface_energy_J_per_m2": 1.82, "rough_electron_barrier_at_the_opposite_face_eV": 0.96, "k_mesh": [4, 4, 1], "largest_force_eV_per_angstrom": 0.044, "relaxation_settled": true, "thickest_mixed_layer_angstrom": 0.2, "contact_atoms": 39, "contact_atoms_over_3.6_angstrom_from_the_semiconductors": 22, "structure_from_the_learned_potential": {"lattice_angstrom": [[6.152, 5.327, 0.0], [-7.689, 2.664, 0.0], [-0.223, -3.269, 33.388]], "species": ["Zr", "Zr", "Zr", "Zn", "Zn", "Zn", "Zr", "Zr", "Zr", "C", "C", "C", "Zn", "Zn", "Si", "Si", "Si", "Si", "Si", "Si", "Si", "C", "C", "C", "C", "C", "C", "C", "Si", "Si", "Si", "Si", "Si", "Si", "Si", "C", "C", "C", "C", "C", "C", "C", "Si", "Si", "Si", "Si", "Si", "Si", "Si", "C", "C", "C", "C", "C", "C", "C", "Si", "Si", "Si", "Si", "Si", "Si", "Si", "C", "C", "C", "C", "C", "C", "C", "Si", "Si", "Si", "Si", "Si", "Si", "Si", "C", "C", "C", "C", "C", "C", "C", "Si", "Si", "Si", "Si", "Si", "Si", "Si", "C", "C", "C", "C", "C", "C", "C", "Si", "Si", "Si", "Si", "Si", "Si", "Si", "C", "C", "C", "C", "C", "C", "C", "Si", "Si", "Si", "Si", "Si", "Si", "Si", "C", "C", "C", "C", "C", "C", "C", "Zr", "Zr", "Zr", "Zr", "Si", "Zn", "Zn", "Zn", "Zn", "Zn", "Zn", "Zr", "Zr", "Zr", "Zn", "Zn", "Zn", "Zr", "Zr", "Zr", "Zn", "Zn", "Zn", "Zr", "Zr", "Zr", "Zn", "Zn", "Zn"], "cartesian_positions_angstrom": [[4.396, 5.381, -12.576], [-0.522, 4.114, -12.162], [-5.082, 3.702, -12.09], [1.708, 6.156, -11.821], [-2.89, 5.522, -11.604], [0.058, 1.606, -10.986], [-0.274, 6.934, -10.146], [1.816, 3.946, -10.156], [-2.653, 2.125, -10.074], [-0.409, 3.509, -9.942], [-5.922, 3.795, -9.868], [1.712, 6.142, -9.754], [4.644, 4.712, -9.84], [-3.956, 4.602, -9.693], [-0.132, 3.525, -8.039], [-6.128, 3.639, -7.978], [1.566, 6.203, -7.924], [-1.597, 6.231, -7.878], [-1.502, 0.869, -7.836], [3.126, 3.536, -7.789], [-3.06, 3.585, -7.761], [0.01, 7.143, -7.369], [1.494, 4.407, -7.366], [-3.062, 1.772, -7.273], [0.013, 1.793, -7.284], [-1.531, 4.47, -7.216], [-4.622, 4.432, -7.169], [4.611, 4.449, -7.145], [0.006, 1.783, -5.372], [1.524, 4.424, -5.399], [-4.621, 4.436, -5.308], [4.615, 4.444, -5.292], [-3.068, 1.778, -5.351], [-1.526, 4.449, -5.334], [-0.003, 7.114, -5.403], [-6.161, 3.544, -4.731], [3.061, 3.556, -4.718], [-3.07, 3.552, -4.717], [-1.524, 6.222, -4.722], [-1.533, 0.901, -4.72], [0.006, 3.55, -4.733], [1.534, 6.21, -4.771], [-6.152, 3.552, -2.832], [3.076, 3.552, -2.832], [-3.076, 3.552, -2.832], [-1.538, 6.215, -2.832], [-1.538, 0.888, -2.832], [0.0, 3.552, -2.832], [1.538, 6.215, -2.832], [-4.614, 2.664, -2.209], [-3.076, 5.327, -2.209], [-1.538, 2.664, -2.209], [0.0, 5.327, -2.209], [0.0, 0.0, -2.209], [1.538, 2.664, -2.209], [3.076, 5.327, -2.209], [-4.614, 2.664, -0.315], [-3.076, 5.327, -0.315], [-1.538, 2.664, -0.315], [0.0, 5.327, -0.315], [0.0, 0.0, -0.315], [1.538, 2.664, -0.315], [3.076, 5.327, -0.315], [-6.152, 3.552, 0.315], [3.076, 3.552, 0.315], [-3.076, 3.552, 0.315], [-1.538, 6.215, 0.315], [-1.538, 0.888, 0.315], [0.0, 3.552, 0.315], [1.538, 6.215, 0.315], [-6.152, 3.552, 2.203], [3.076, 3.552, 2.203], [-3.076, 3.552, 2.203], [-1.538, 6.215, 2.203], [-1.538, 0.888, 2.203], [0.0, 3.552, 2.203], [1.538, 6.215, 2.203], [0.0, 1.776, 2.826], [1.538, 4.44, 2.826], [-4.614, 4.44, 2.826], [4.614, 4.44, 2.826], [-3.076, 1.776, 2.826], [-1.538, 4.44, 2.826], [0.0, 7.103, 2.826], [0.001, 1.771, 4.722], [1.538, 4.439, 4.719], [-4.614, 4.439, 4.723], [4.61, 4.439, 4.721], [-3.073, 1.778, 4.722], [-1.538, 4.439, 4.72], [-0.0, 7.103, 4.719], [-6.15, 3.548, 5.36], [3.072, 3.55, 5.359], [-3.075, 3.554, 5.36], [-1.542, 6.216, 5.348], [-1.538, 0.886, 5.36], [0.001, 3.546, 5.348], [1.541, 6.217, 5.347], [1.541, 6.215, 7.228], [-1.542, 6.217, 7.23], [0.001, 3.542, 7.23], [-1.539, 0.883, 7.247], [3.066, 3.546, 7.247], [-3.076, 3.559, 7.249], [-6.146, 3.544, 7.25], [-0.0, 5.323, 7.814], [3.066, 5.32, 7.868], [-1.54, 2.666, 7.865], [-7.684, 2.658, 7.875], [-3.078, 5.341, 7.872], [-4.602, 2.657, 7.871], [1.531, 2.651, 7.876], [-0.003, 5.325, 9.698], [-1.548, 2.668, 9.757], [3.066, 5.316, 9.762], [-7.676, 2.655, 9.775], [-3.058, 5.396, 9.777], [-4.567, 2.622, 9.778], [1.487, 2.638, 9.784], [-1.544, 0.88, 10.35], [-0.012, 3.579, 10.391], [1.504, 6.19, 10.405], [-1.493, 6.203, 10.414], [-3.063, 3.602, 10.407], [-6.116, 3.508, 10.426], [3.029, 3.546, 10.431], [-4.541, 4.47, 12.042], [-1.462, 4.169, 12.141], [1.677, 4.65, 12.147], [-0.204, 7.172, 12.176], [-1.641, 0.826, 12.259], [0.522, 2.052, 12.814], [-2.764, 6.527, 13.187], [-3.512, 2.033, 13.47], [-5.724, 3.353, 14.498], [-0.293, 3.695, 14.526], [2.951, 4.106, 14.557], [-0.911, 0.929, 14.946], [-3.151, 4.451, 15.085], [0.944, 5.908, 15.33], [-3.056, 1.989, 16.316], [-1.669, 6.537, 16.324], [1.493, 2.736, 16.071], [3.44, 4.592, 17.263], [-0.946, 3.828, 17.242], [-5.723, 2.895, 17.298], [-3.576, 4.661, 17.966], [-0.65, 1.051, 18.036], [0.995, 5.572, 18.376], [-3.091, 2.059, 19.061], [-1.589, 6.468, 19.206], [1.434, 2.794, 18.973], [3.271, 4.691, 20.175], [-0.936, 3.695, 20.277], [-5.706, 2.986, 20.283]]}, "structure_relaxed_in_r2scan": {"lattice_angstrom": [[6.152, 5.327, 0.0], [-7.689, 2.664, 0.0], [-0.189, -3.277, 33.496]], "species": ["Zr", "Zr", "Zr", "Zn", "Zn", "Zn", "Zr", "Zr", "Zr", "C", "C", "C", "Zn", "Zn", "Si", "Si", "Si", "Si", "Si", "Si", "Si", "C", "C", "C", "C", "C", "C", "C", "Si", "Si", "Si", "Si", "Si", "Si", "Si", "C", "C", "C", "C", "C", "C", "C", "Si", "Si", "Si", "Si", "Si", "Si", "Si", "C", "C", "C", "C", "C", "C", "C", "Si", "Si", "Si", "Si", "Si", "Si", "Si", "C", "C", "C", "C", "C", "C", "C", "Si", "Si", "Si", "Si", "Si", "Si", "Si", "C", "C", "C", "C", "C", "C", "C", "Si", "Si", "Si", "Si", "Si", "Si", "Si", "C", "C", "C", "C", "C", "C", "C", "Si", "Si", "Si", "Si", "Si", "Si", "Si", "C", "C", "C", "C", "C", "C", "C", "Si", "Si", "Si", "Si", "Si", "Si", "Si", "C", "C", "C", "C", "C", "C", "C", "Zr", "Zr", "Zr", "Zr", "Si", "Zn", "Zn", "Zn", "Zn", "Zn", "Zn", "Zr", "Zr", "Zr", "Zn", "Zn", "Zn", "Zr", "Zr", "Zr", "Zn", "Zn", "Zn", "Zr", "Zr", "Zr", "Zn", "Zn", "Zn"], "cartesian_positions_angstrom": [[4.379, 5.386, -12.61], [-0.552, 4.083, -12.18], [-5.013, 3.67, -12.162], [1.718, 6.129, -11.829], [-2.91, 5.536, -11.666], [0.118, 1.574, -11.062], [-0.206, 6.999, -10.105], [1.779, 3.859, -10.183], [-2.544, 2.082, -10.112], [-0.439, 3.439, -9.944], [-5.924, 3.851, -9.857], [1.768, 6.123, -9.78], [4.698, 4.687, -9.895], [-3.927, 4.521, -9.786], [-0.145, 3.509, -8.045], [-6.128, 3.661, -7.977], [1.586, 6.192, -7.942], [-1.602, 6.246, -7.884], [-1.502, 0.85, -7.844], [3.122, 3.533, -7.804], [-3.071, 3.589, -7.794], [0.017, 7.138, -7.376], [1.494, 4.403, -7.354], [-3.06, 1.775, -7.261], [0.004, 1.788, -7.269], [-1.536, 4.475, -7.233], [-4.622, 4.437, -7.16], [4.602, 4.442, -7.133], [0.008, 1.782, -5.373], [1.522, 4.419, -5.399], [-4.619, 4.434, -5.306], [4.611, 4.44, -5.289], [-3.066, 1.776, -5.353], [-1.528, 4.45, -5.348], [0.004, 7.113, -5.41], [-6.159, 3.54, -4.723], [3.061, 3.553, -4.707], [-3.069, 3.551, -4.714], [-1.522, 6.221, -4.72], [-1.532, 0.899, -4.713], [0.001, 3.55, -4.729], [1.534, 6.208, -4.767], [-6.152, 3.552, -2.832], [3.076, 3.552, -2.832], [-3.076, 3.552, -2.832], [-1.538, 6.215, -2.832], [-1.538, 0.888, -2.832], [0.0, 3.552, -2.832], [1.538, 6.215, -2.832], [-4.614, 2.664, -2.209], [-3.076, 5.327, -2.209], [-1.538, 2.664, -2.209], [0.0, 5.327, -2.209], [0.0, 0.0, -2.209], [1.538, 2.664, -2.209], [3.076, 5.327, -2.209], [-4.614, 2.664, -0.315], [-3.076, 5.327, -0.315], [-1.538, 2.664, -0.315], [0.0, 5.327, -0.315], [0.0, 0.0, -0.315], [1.538, 2.664, -0.315], [3.076, 5.327, -0.315], [-6.152, 3.552, 0.315], [3.076, 3.552, 0.315], [-3.076, 3.552, 0.315], [-1.538, 6.215, 0.315], [-1.538, 0.888, 0.315], [0.0, 3.552, 0.315], [1.538, 6.215, 0.315], [-6.152, 3.552, 2.203], [3.076, 3.552, 2.203], [-3.076, 3.552, 2.203], [-1.538, 6.215, 2.203], [-1.538, 0.888, 2.203], [0.0, 3.552, 2.203], [1.538, 6.215, 2.203], [0.0, 1.776, 2.826], [1.538, 4.44, 2.826], [-4.614, 4.44, 2.826], [4.614, 4.44, 2.826], [-3.076, 1.776, 2.826], [-1.538, 4.44, 2.826], [0.0, 7.103, 2.826], [0.003, 1.775, 4.724], [1.539, 4.441, 4.722], [-4.614, 4.441, 4.725], [4.61, 4.44, 4.723], [-3.073, 1.779, 4.723], [-1.537, 4.441, 4.723], [-0.0, 7.105, 4.722], [-6.149, 3.551, 5.358], [3.072, 3.551, 5.358], [-3.074, 3.556, 5.355], [-1.542, 6.219, 5.345], [-1.536, 0.888, 5.357], [0.003, 3.549, 5.349], [1.541, 6.22, 5.344], [1.541, 6.217, 7.232], [-1.541, 6.221, 7.233], [0.003, 3.549, 7.239], [-1.54, 0.886, 7.251], [3.068, 3.55, 7.253], [-3.075, 3.559, 7.25], [-6.146, 3.547, 7.254], [-0.001, 5.332, 7.813], [3.068, 5.324, 7.873], [-1.537, 2.668, 7.862], [-7.685, 2.664, 7.874], [-3.079, 5.342, 7.864], [-4.602, 2.661, 7.866], [1.535, 2.652, 7.879], [-0.007, 5.332, 9.699], [-1.543, 2.669, 9.756], [3.061, 5.321, 9.775], [-7.687, 2.651, 9.777], [-3.061, 5.378, 9.766], [-4.579, 2.626, 9.773], [1.487, 2.64, 9.792], [-1.545, 0.884, 10.356], [-0.008, 3.592, 10.373], [1.498, 6.201, 10.397], [-1.509, 6.196, 10.397], [-3.068, 3.596, 10.405], [-6.119, 3.508, 10.433], [3.042, 3.538, 10.44], [-4.554, 4.454, 12.048], [-1.424, 4.148, 12.18], [1.648, 4.664, 12.17], [-0.24, 7.129, 12.215], [-1.629, 0.934, 12.262], [0.562, 2.035, 12.922], [-2.87, 6.524, 13.138], [-3.538, 2.056, 13.532], [-5.699, 3.341, 14.522], [-0.323, 3.593, 14.584], [2.74, 3.816, 14.497], [-1.042, 0.755, 14.942], [-3.048, 4.478, 15.058], [0.871, 5.875, 15.282], [-3.103, 1.983, 16.315], [-1.677, 6.471, 16.522], [1.374, 2.618, 16.147], [3.325, 4.517, 17.162], [-0.953, 3.726, 17.288], [-5.688, 2.899, 17.336], [-3.542, 4.664, 18.028], [-0.68, 0.937, 18.05], [0.986, 5.544, 18.401], [-3.058, 2.027, 19.108], [-1.554, 6.44, 19.299], [1.378, 2.754, 19.054], [3.34, 4.665, 20.055], [-0.919, 3.677, 20.388], [-5.676, 2.956, 20.314]]}}], "notes_on_the_results": {"notes": ["in 1 of its 2 cells the two crystals have mixed, so the interface isn't abrupt: the barrier there is that of the mixed layer found, and not of the contact's own crystal and face, and the interface energy includes the heat of that reaction, as far as this thin cell and short search let it go", "the search could add or remove atoms at the chemical potentials given, as if from a reservoir, and the interface energy includes what that gained; had the two crystals been their only source, with pure elements left over, the same cells would give 1.88 J/m², or less if those elements reacted in turn"]}, "run_times": ["structure search with the learned potential PET-MAD, 2 runs (155 to 206 atoms): 991 to 1,378 s each on 16 vCPUs (AMD EPYC).", "r²SCAN relaxation in our DFT code, 2 runs (155 to 206 atoms): 170 to 579 s each on 16 vCPUs (AMD EPYC, Intel Xeon).", "r²SCAN single point in our DFT code (206 atoms): 980 s on 16 vCPUs (AMD EPYC).", "r²SCAN single point in our DFT code (155 atoms): 97 s on 16 vCPUs (AMD EPYC)."]}